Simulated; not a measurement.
{"formula": "KBaMnO4", "space_group": "Pnma", "property": "electronic permittivity and Born charges", "method": {"name": "HSE06 perturbation theory, with the ions held, on the structure from r²SCAN+U (U = 1.7 eV on Mn), in its magnetic order", "program": "dft", "known_error": "In our tests of HSE06 on 15 magnetic insulators, beside four in which it gave no value or didn't finish, the electronic permittivity was typically 6% from the measured one, and no crystal's mean error was much over 10%, except in two compounds of Eu, whose values were 20 and 51% too high."}, "notes": ["The indices and the reflectance, at normal incidence, hold well below the gap and above the vibrations, and the polarisability is by Clausius and Mossotti's relation. A single permittivity is a mean over directions, and the single index and the reflectance follow from the mean electronic permittivity. The principal indices are listed lowest first, and the birefringence is their spread.", "Tensors have x along a and y in the plane of a and b, and a Born tensor is that of the atom at its site's listed position, with a row for each direction of the field. An element's sites are numbered in the structure's order.", "The structure's stability wasn't tested in HSE06.", "The remaining notes are on the crystal's structure and ground state.", "In our tests on oxides, the gap in r²SCAN with a U missed measured ones by 0.5 eV on average, and was about as often too wide as too narrow.", "r²SCAN+U can choose the wrong magnetic order, or give one to a crystal that really has none."], "caution": "The crystal's structure or ground state is in some doubt; see the notes after the results.", "values": {"electronic_permittivity": 3.3, "refractive_index": 1.82, "principal_refractive_indices": [1.787, 1.82, 1.839], "birefringence": 0.052, "reflectance_below_the_gap": 0.084, "electronic_polarisability_Å3_per_formula_unit": 12.0, "electronic_permittivity_tensor": [[3.19, 0, 0], [0, 3.38, 0], [0, 0, 3.31]], "born_charges_e": [{"site": "K", "mean": 1.22, "tensor": [[1.36, 0, -0.06], [0, 1.19, 0], [0.02, 0, 1.11]]}, {"site": "Ba", "mean": 2.94, "tensor": [[2.76, 0, 0.04], [0, 2.93, 0], [-0.07, 0, 3.13]]}, {"site": "Mn", "mean": 3.27, "tensor": [[3.02, 0, -0.06], [0, 3.58, 0], [-0.1, 0, 3.21]]}, {"site": "O1", "mean": -1.71, "tensor": [[-2.67, 0, 0.15], [0, -1.19, 0], [0.11, 0, -1.27]]}, {"site": "O2", "mean": -1.87, "tensor": [[-1.5, 0, -0.58], [0, -1.07, 0], [-0.46, 0, -3.04]]}, {"site": "O3", "mean": -1.92, "tensor": [[-1.48, -0.41, -0.42], [-0.51, -2.72, -0.98], [-0.32, -0.94, -1.57]]}]}, "structure": {"cell": {"a": 7.779, "b": 5.802, "c": 10.285}, "sites": [["K", "4c", 0.1584, 0.25, 0.0807], ["Ba", "4c", 0.4906, 0.25, 0.8072], ["Mn", "4c", 0.2327, 0.25, 0.4184], ["O", "4c", 0.0156, 0.25, 0.4189], ["O", "4c", 0.3047, 0.25, 0.5743], ["O", "8d", 0.197, 0.51, 0.8428]], "relaxed_in": "r²SCAN+U (U = 1.7 eV on Mn)", "starting_structure": "a calculated one from the Materials Project"}, "ground_state": {"method": "r²SCAN+U", "program": "dft", "energy_above_hull_meV_per_atom": 0, "magnetic_order": "ferromagnetic", "kind_of_order_is_decided_in_this_method": false}, "notes_on_the_results": {"notes": ["The remaining notes are on the crystal's structure and ground state.", "The magnetic order is undecided, since the lowest states are too close to rank with confidence.", "The gap depends on the order: in r²SCAN+U and on the same k-points, another state, with opposed spins and no net moment, has a gap that is 0.11 eV wider."]}, "run_times": {"this_property": ["HSE06 single point (28 atoms, 12 k-points, spin-polarised): 5.0 min on 16 vCPUs (AMD EPYC).", "HSE06 DFPT permittivity and Born charges with their ground state (28 atoms, 12 k-points, further k-points of its own for the field's response, spin-polarised): 5.9 min on 32 vCPUs (AMD EPYC).", "Together these used 4.5 vCPU-hours."]}}